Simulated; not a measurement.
{"formula": "LiBa4Pu3O12", "space_group": "C2/m", "property": "phonon spectrum", "method": {"name": "harmonic phonons by finite displacements in r²SCAN", "program": "Our DFT code for the forces and phonopy 4.13 for the interpolation, with our own scripts for the force constants and sums", "known_error": "In our tests of r²SCAN, 11 of 136 crystals with a measured structure had an imaginary mode, and in 7 crystals whose lowest mode was at 20i to 73i cm⁻¹, VASP's lay within 9 cm⁻¹ of it."}, "notes": ["The force constants are from frozen waves at 6 distinct wavevectors, on a superlattice that is at least 14 Å across.", "The LO–TO splitting is from Born charges and ε∞ found by perturbation theory in our DFT code with PBEsol+U, on the crystal as relaxed in PBEsol+U, with a U of 4 eV on Pu, so the longitudinal modes and the highest frequency are less sure than the rest.", "The zone's boundary is listed only where a wave doubles the cell.", "The forces are those of its calculated ferrimagnetic order at 0 K.", "The dispersion's lines are in the reciprocal axes of the conventional cell, and run from Γ up to the wave that doubles the primitive cell. A point with * is interpolated, which is least sure for the lowest branches, and can make a real mode imaginary. At ζ = 0 the longitudinal modes have their shift for that direction.", "A negative frequency is an imaginary one.", "Wavevectors q are in the reciprocal axes of the conventional cell. After ≡ comes the shortest equivalent one.", "The vibrations are calculated without spin–orbit coupling, which can shift them with such heavy atoms.", "We haven't tested the vibrations of any compound of Np, Pu, Am or Cm against measurement.", "The remaining notes are on the crystal's structure and ground state.", "A partly filled 5f shell has several states in r²SCAN, and a calculation can end in one that is up to 0.1 eV per atom above the lowest, with another gap and another ranking of the magnetic orders. An order of the 5f electrons can distort a crystal far more here than it really does: in our tests it strained a cubic one by 3.5%.", "r²SCAN puts the filled 5f levels of plutonium too high and the empty ones too low, so the real gap may be much wider than r²SCAN's, as it was by 1.5 to 2 eV in our tests of three dioxides.", "r²SCAN can choose the wrong magnetic order, or give one to a crystal that really has none."], "caution": "Some of these results are doubtful; see the notes after them.", "structure": {"cell": {"a": 8.616, "b": 12.264, "c": 7.468, "beta": 125.13}, "sites": [["Li", "2a", 0, 0, 0], ["Ba", "2c", 0, 0, 0.5], ["Ba", "2d", 0, 0.5, 0.5], ["Ba", "4e", 0.25, 0.25, 0], ["Pu", "2b", 0, 0.5, 0], ["Pu", "4f", 0.25, 0.25, 0.5], ["O", "4h", 0, 0.2203, 0.5], ["O", "4i", 0.2438, 0, 0.9487], ["O", "8j", 0.0876, 0.3733, 0.2461], ["O", "8j", 0.1597, 0.1357, 0.2681]], "relaxed_in": "r²SCAN", "starting_structure": "a calculated one from the Alexandria database"}, "values": {"has_imaginary_modes": true, "most_imaginary_frequency_cm-1": -179, "most_imaginary_at": "q = (0, 0, 1/2)", "highest_frequency_cm-1": 723, "optical_frequencies_at_gamma_cm-1": [-53, -45, -40, -14, 32, 58, 66, 68, 74, 80, 84, 84, 89, 96, 102, 108, 116, 139, 142, 147, 152, 154, 158, 160, 162, 187, 201, 205, 213, 227, 227, 230, 243, 252, 258, 261, 264, 266, 276, 282, 284, 288, 290, 312, 327, 361, 362, 382, 491, 500, 512, 555, 563, 563, 605, 691, 718], "frequencies_at_zone_boundary_cm-1": {"q = (0, 0, 1/2)": [-179, -51, -3, 36, 36, 39, 45, 52, 62, 64, 75, 76, 79, 80, 89, 90, 96, 102, 106, 107, 111, 118, 124, 134, 139, 143, 158, 170, 176, 183, 188, 221, 222, 243, 245, 245, 254, 257, 277, 282, 288, 288, 293, 298, 318, 334, 338, 357, 383, 393, 435, 437, 459, 493, 520, 567, 630, 673, 693, 704], "q = (1, 0, 0) ≡ (0, 1, 0)": [-171, -67, -28, 30, 30, 40, 48, 56, 56, 64, 76, 77, 86, 88, 89, 93, 95, 103, 106, 109, 110, 116, 134, 134, 137, 142, 148, 162, 171, 176, 187, 213, 221, 240, 248, 258, 259, 259, 262, 277, 286, 287, 290, 315, 329, 330, 335, 353, 400, 402, 434, 438, 459, 494, 520, 561, 631, 671, 694, 703], "q = (1/2, 1/2, 1/2)": [-124, -58, -45, 37, 41, 46, 47, 51, 63, 67, 67, 74, 79, 80, 86, 90, 96, 100, 101, 106, 118, 122, 131, 134, 136, 141, 146, 152, 180, 188, 204, 222, 229, 243, 246, 252, 259, 262, 266, 269, 277, 292, 293, 302, 325, 326, 342, 354, 377, 395, 430, 439, 468, 505, 517, 570, 628, 657, 686, 714], "q = (1/2, 1/2, 0)": [-118, -62, -38, 32, 39, 47, 49, 51, 66, 68, 70, 71, 73, 83, 85, 90, 97, 100, 109, 113, 114, 118, 122, 133, 134, 139, 150, 155, 179, 182, 200, 229, 232, 243, 244, 249, 255, 256, 261, 270, 291, 295, 300, 303, 325, 327, 338, 353, 375, 400, 428, 446, 460, 506, 518, 570, 628, 655, 686, 715], "q = (1, 0, 1/2) ≡ (0, 1, 1/2)": [-78, -74, -38, -23, 37, 44, 46, 52, 56, 61, 74, 74, 77, 82, 85, 87, 88, 96, 102, 112, 123, 123, 124, 137, 164, 165, 168, 172, 180, 183, 213, 239, 245, 250, 250, 251, 253, 258, 260, 261, 272, 273, 284, 286, 313, 323, 324, 329, 331, 348, 489, 504, 511, 520, 574, 578, 580, 637, 654, 723]}, "dispersion_cm-1": {"(ζ, 0, 0)": {"ζ = 0": [-45, -44, -14, -10, 0, 0, 0, 34, 58, 68, 68, 75, 80, 84, 86, 89, 97, 106, 116, 128, 142, 144, 152, 154, 154, 158, 161, 162, 187, 201, 206, 213, 227, 227, 231, 245, 252, 258, 264, 266, 276, 282, 284, 287, 288, 312, 319, 327, 361, 362, 382, 500, 510, 534, 562, 563, 605, 633, 691, 718], "ζ = 1/2*": [-81, -73, -56, 37, 39, 43, 45, 51, 67, 69, 70, 71, 74, 80, 89, 91, 91, 92, 105, 107, 115, 116, 122, 125, 133, 140, 151, 160, 178, 183, 200, 217, 223, 243, 248, 250, 257, 259, 267, 271, 284, 292, 302, 307, 315, 326, 333, 356, 384, 406, 430, 443, 479, 480, 543, 549, 631, 662, 681, 715], "ζ = 1": [-171, -67, -28, 30, 30, 40, 48, 56, 56, 64, 76, 77, 86, 88, 89, 93, 95, 103, 106, 109, 110, 116, 134, 134, 137, 142, 148, 162, 171, 176, 187, 213, 221, 240, 248, 258, 259, 259, 262, 277, 286, 287, 290, 315, 329, 330, 335, 353, 400, 402, 434, 438, 459, 494, 520, 561, 631, 671, 694, 703]}, "(0, ζ, 0)": {"ζ = 0": [-53, -40, -14, 0, 0, 0, 21, 32, 58, 65, 69, 74, 81, 84, 84, 90, 96, 102, 108, 135, 139, 147, 152, 154, 155, 159, 160, 162, 187, 201, 205, 214, 227, 227, 230, 243, 258, 261, 262, 266, 276, 282, 282, 284, 290, 312, 325, 327, 361, 362, 382, 491, 512, 545, 555, 563, 605, 637, 691, 718], "ζ = 1/2*": [-125, -62, 2, 26, 30, 33, 39, 44, 57, 70, 70, 74, 83, 86, 87, 91, 91, 99, 107, 112, 119, 129, 131, 135, 151, 152, 156, 163, 174, 194, 201, 218, 221, 235, 243, 251, 257, 260, 263, 274, 275, 280, 288, 302, 318, 335, 351, 353, 354, 373, 376, 482, 497, 504, 547, 558, 623, 651, 692, 714], "ζ = 1": [-171, -67, -28, 30, 30, 40, 48, 56, 56, 64, 76, 77, 86, 88, 89, 93, 95, 103, 106, 109, 110, 116, 134, 134, 137, 142, 148, 162, 171, 176, 187, 213, 221, 240, 248, 258, 259, 259, 262, 277, 286, 287, 290, 315, 329, 330, 335, 353, 400, 402, 434, 438, 459, 494, 520, 561, 631, 671, 694, 703]}, "(0, 0, ζ)": {"ζ = 0": [-53, -45, -14, 0, 0, 0, 7, 32, 58, 68, 68, 77, 80, 84, 86, 89, 100, 107, 116, 125, 139, 142, 152, 154, 157, 158, 162, 163, 187, 201, 205, 213, 227, 227, 231, 248, 252, 258, 262, 264, 276, 282, 284, 284, 288, 312, 326, 327, 361, 362, 382, 493, 500, 543, 556, 563, 605, 648, 691, 718], "ζ = 1/4*": [-132, -51, -30, 22, 33, 34, 40, 41, 57, 70, 70, 76, 76, 81, 84, 95, 96, 103, 106, 114, 120, 128, 131, 135, 138, 151, 169, 174, 178, 194, 202, 214, 222, 237, 243, 252, 254, 257, 265, 278, 278, 284, 289, 293, 317, 333, 335, 349, 367, 371, 373, 478, 492, 505, 547, 561, 622, 657, 692, 713], "ζ = 1/2": [-179, -51, -3, 36, 36, 39, 45, 52, 62, 64, 75, 76, 79, 80, 89, 90, 96, 102, 106, 107, 111, 118, 124, 134, 139, 143, 158, 170, 176, 183, 188, 221, 222, 243, 245, 245, 254, 257, 277, 282, 288, 288, 293, 298, 318, 334, 338, 357, 383, 393, 435, 437, 459, 493, 520, 567, 630, 673, 693, 704]}}, "density_of_states": {"bin_width_cm-1": 40, "percent_of_modes": [4, 12, 14, 9, 6, 5, 12, 7, 6, 2, 2, 3, 3, 2, 1, 2, 2, 3, 0], "percent_imaginary": 5.4}, "mean_frequency_cm-1": null, "zero_point_energy_meV_per_atom": null, "vibrational_entropy_J_per_K_mol_atoms": null, "isochoric_heat_capacity_J_per_K_mol_atoms": null}, "ground_state": {"method": "r²SCAN", "program": "our DFT code", "energy_above_hull_meV_per_atom": 0, "magnetic_order": "ferrimagnetic", "kind_of_order_is_decided_in_this_method": false}, "notes_on_the_results": {"notes": ["There are imaginary modes at 6 of the 6 wavevectors that were calculated. The lowest calculated mode is 179i cm⁻¹ at q = (0, 0, 1/2). It has 66% of its kinetic energy on Li and 32% on O. Li moves furthest. So the crystal would distort at 0 K, unless zero-point motion prevents it. Heat can make such a structure stable, which harmonic phonons can't show.", "The optical frequencies at Γ are without the shift of the longitudinal modes, which takes none above the highest.", "The sums over the modes don't count as values, since they need every mode to be real. With every imaginary mode, which is 5.4% of all, taken as a real one of the same size, the sums over the zone give a mean frequency of 237 cm⁻¹, a zero-point energy of 44.1 meV per atom, and at 298 K an entropy of 31.4 and a heat capacity of 21.6 J/(K·mol of atoms). The lowest gap in the spectrum runs from 694 to 703 cm⁻¹.", "The remaining notes are on the crystal's structure and ground state.", "The crystal's relaxation began in space group Im-3m with 20 atoms in the primitive cell, and didn't keep that symmetry.", "The ground state's moments on plutonium are the spins alone, without the orbital moments that spin–orbit coupling brings. The real moments on plutonium, and their order, may be quite different, or they may vanish.", "The magnetic order is undecided, since the lowest states are too close to rank with confidence.", "The gap depends on the order: in r²SCAN and on the same k-points, another state, with opposed spins and no net moment, has a gap that is 0.30 eV wider."]}, "run_times": {"this_property": ["Our DFT code, r²SCAN single point, 153 runs (spin-polarised): from 3.5 min (20 atoms, 192 k-points) to 97 min (40 atoms, 96 k-points) on 16 vCPUs, summing to 71 h.", "Our DFT code, r²SCAN single point, 8 runs (40 atoms, 96 k-points, spin-polarised): 10 to 29 min each on 32 vCPUs, summing to 2.7 h.", "Our DFT code, r²SCAN single point, with its SCF unconverged, 3 runs (40 atoms, 96 k-points, spin-polarised): 34 to 41 min each on 16 vCPUs (Intel Xeon), summing to 1.9 h.", "Our DFT code, PBEsol+U single point, 6 runs (20 atoms, 3×3×3 k-mesh, spin-polarised): from 43 s to 72 s (light settings) on 4 vCPUs (Intel Xeon), summing to 5.4 min.", "Our DFT code, PBEsol+U search for the lowest filling of the orbitals, 3 runs (20 atoms, 8 k-points, spin-polarised, light settings): 17 s to 2.5 min each on 4 vCPUs (Intel Xeon), summing to 4.1 min.", "Our DFT code, PBEsol+U relaxation, 4 runs (20 atoms, spin-polarised): from 54 s (3×3×3 k-mesh, 6 steps) to 11 min (3×3×3 k-mesh, 22 steps) on 16 vCPUs (Intel Xeon), summing to 18 min.", "Our DFT code, PBEsol+U single point with band energies, 2 runs (20 atoms, 5×5×5 k-mesh, spin-polarised): 40 s (bands at 125 k-points) and 50 s (bands at 14 k-points) on 16 vCPUs.", "Our DFT code, PBEsol+U DFPT permittivity and Born charges with their ground state (20 atoms, 4×4×4 k-mesh, 4×4×4 k-mesh for the field's response in a reduced basis, spin-polarised): 7.6 min on 16 vCPUs (Intel Xeon).", "phonopy, phonon spectrum and thermal properties from given force constants (20 atoms): 7 s on 4 vCPUs (AMD EPYC).", "phonopy, phonon density of states from given force constants (20 atoms): 3 s on 4 vCPUs (AMD EPYC).", "phonopy, phonon dispersion from given force constants (20 atoms): 2 s on 4 vCPUs (AMD EPYC).", "Together these used 1254 vCPU-hours."]}}